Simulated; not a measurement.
{"formula": "CsFePO4·6H2O", "space_group": "Imm2", "property": "electronic permittivity and Born charges", "method": {"name": "HSE06 perturbation theory, with the ions held, on the structure from r²SCAN+U (U = 2.5 eV on Fe), in its magnetic order", "program": "dft", "known_error": "In our tests of HSE06 on 15 magnetic insulators, beside four in which it gave no value or didn't finish, the electronic permittivity was typically 6% from the measured one, and no crystal's mean error was much over 10%, except in two compounds of Eu, whose values were 20 and 51% too high, but no tested crystal was molecular or hydrogen-bonded."}, "notes": ["The indices and the reflectance, at normal incidence, hold well below the gap and above the vibrations, and the polarisability is by Clausius and Mossotti's relation. A single permittivity is a mean over directions, and the single index and the reflectance follow from the mean electronic permittivity. The principal indices are listed lowest first, and the birefringence is their spread.", "Tensors have x along a and y in the plane of a and b, and a Born tensor is that of the atom at its site's listed position, with a row for each direction of the field. An element's sites are numbered in the structure's order.", "The remaining notes are on the crystal's structure and ground state.", "In our tests on oxides, the gap in r²SCAN with a U missed measured ones by 0.5 eV on average, and was about as often too wide as too narrow.", "r²SCAN+U can choose the wrong magnetic order, or give one to a crystal that really has none.", "With a U, an order of the d orbitals can distort a crystal far more than it really does."], "caution": "Some of these results are doubtful; see the notes after them.", "values": {"electronic_permittivity": 2.27, "refractive_index": 1.51, "principal_refractive_indices": [1.503, 1.506, 1.506], "birefringence": 0.003, "reflectance_below_the_gap": 0.041, "electronic_polarisability_Å3_per_formula_unit": 18.0, "electronic_permittivity_tensor": [[2.26, 0, 0], [0, 2.27, 0], [0, 0, 2.27]], "born_charges_e": [{"site": "Cs", "mean": 1.29, "tensor": [[1.33, 0, 0], [0, 1.24, 0], [0, 0, 1.28]]}, {"site": "Fe", "mean": 2.06, "tensor": [[2.2, 0, 0], [0, 1.99, 0], [0, 0, 1.97]]}, {"site": "H1", "mean": 0.68, "tensor": [[1.26, 0, 0.56], [0, 0.34, 0], [0.48, 0, 0.43]]}, {"site": "H2", "mean": 0.7, "tensor": [[0.36, 0, 0], [0, 1.38, -0.49], [0, -0.42, 0.35]]}, {"site": "H3", "mean": 0.68, "tensor": [[0.86, 0.16, 0.56], [0.2, 0.25, 0.13], [0.57, 0.08, 0.93]]}, {"site": "H4", "mean": 0.71, "tensor": [[0.31, 0.28, -0.11], [0.23, 1.07, -0.57], [-0.09, -0.63, 0.74]]}, {"site": "P", "mean": 3.2, "tensor": [[3.22, 0, 0], [0, 3.18, 0], [0, 0, 3.21]]}, {"site": "O1", "mean": -1.28, "tensor": [[-1.75, 0, 0], [0, -0.88, 0], [0, 0, -1.2]]}, {"site": "O2", "mean": -1.27, "tensor": [[-0.98, 0, 0], [0, -1.75, 0], [0, 0, -1.09]]}, {"site": "O3", "mean": -1.79, "tensor": [[-2.07, 0, 0.42], [0, -1.54, 0], [0.44, 0, -1.75]]}, {"site": "O4", "mean": -1.79, "tensor": [[-1.4, 0, 0], [0, -2.14, -0.48], [0, -0.45, -1.83]]}, {"site": "O5", "mean": -1.28, "tensor": [[-1.25, -0.09, 0.28], [-0.08, -1.28, 0.31], [0.26, 0.33, -1.31]]}]}, "structure": {"cell": {"a": 6.942, "b": 7.243, "c": 10.116}, "sites": [["Cs", "2a", 0, 0, 0], ["Fe", "2b", 0, 0.5, 0.2661], ["H", "4c", 0.3834, 0, 0.4954], ["H", "4d", 0, 0.3842, 0.5258], ["H", "8e", 0.1732, 0.1992, 0.6993], ["H", "8e", 0.215, 0.1833, 0.3159], ["P", "2a", 0, 0, 0.4976], ["O", "2b", 0, 0.5, 0.0518], ["O", "2b", 0, 0.5, 0.4739], ["O", "4c", 0.1814, 0, 0.4088], ["O", "4d", 0, 0.174, 0.5862], ["O", "8e", 0.2268, 0.3032, 0.269]], "relaxed_in": "r²SCAN+U (U = 2.5 eV on Fe)", "starting_structure": "a calculated one from the Materials Project"}, "ground_state": {"method": "r²SCAN+U", "program": "dft", "energy_above_hull_meV_per_atom": 0, "magnetic_order": "ferromagnetic", "kind_of_order_is_decided_in_this_method": false}, "notes_on_the_results": {"notes": ["The structure's stability wasn't tested in HSE06. In r²SCAN+U a vibration at Γ is imaginary, at 78i cm⁻¹.", "The remaining notes are on the crystal's structure and ground state.", "The crystal's relaxation began in space group F-43m with 25 atoms in the primitive cell, and didn't keep that symmetry.", "The lowest calculated mixture of competing phases rests on the fitted energy of Fe, with which that metal's compounds are usually off by 0.1 eV for each of its atoms, and seldom by over 0.3. Alloys and other metal-rich compounds of Fe are left out in r²SCAN+U, and one of them might lower the mixture.", "The magnetic order is undecided, since the lowest states are too close to rank with confidence."]}, "run_times": {"this_property": ["HSE06 single point (25 atoms, 16 k-points, spin-polarised): 79 s on 16 vCPUs (AMD EPYC).", "HSE06 DFPT permittivity and Born charges with their ground state (25 atoms, 16 k-points, spin-polarised): 7.0 min on 32 vCPUs (AMD EPYC).", "Together these used 4.1 vCPU-hours."]}}